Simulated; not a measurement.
{"formula": "AgSeO3", "space_group": "P2_1/m", "property": "plasma frequency and Fermi velocity", "method": {"name": "r²SCAN+rVV10", "program": "The DFT code and BoltzTraP2 26.3.1", "known_error": "In our tests on 28 metals, its plasma frequencies missed the measured ones by 13% in the median and were mostly too high, most of all in the magnets Fe and FeSn, at 1.7 and 2.6 times the measured."}, "notes": ["BoltzTraP2 interpolated the bands from 1112 irreducible k-points. The sums over the Fermi surface are at 300 K, without spin–orbit coupling. The plasma frequency is Drude's, unscreened. All electrons are taken to have one mean free path λ, which isn't calculated. Correlations that make electrons heavier are left out.", "These are the figures of the magnetic order that is given, and can change much with that order.", "The remaining notes are on the crystal's structure and ground state.", "Without a U, r²SCAN+rVV10 can turn an insulating oxide or halide with moments into a metal.", "r²SCAN+rVV10 can give a metal moments that are too large, or that the real one lacks, and can choose the wrong order."], "caution": "Some of these results are doubtful; see the notes after them.", "values": {"plasma_frequency_eV": 3.06, "rms_fermi_velocity_1e5_m_per_s": 3.83, "resistivity_times_mean_free_path_1e-16_ohm_m2": 24.1, "lowest_plasma_frequency_eV": 0.38, "highest_plasma_frequency_eV": 5.2, "resistivity_times_mean_free_path_along_best_axis_1e-16_ohm_m2": 8.47, "resistivity_times_mean_free_path_along_worst_axis_1e-16_ohm_m2": null, "spin_polarisation_of_current_percent": 1}, "structure": {"cell": {"a": 3.738, "b": 5.32, "c": 7.098, "beta": 95.05}, "sites": [["Ag", "2e", 0.2283, 0.25, 0.3438], ["Se", "2e", 0.3021, 0.25, 0.8269], ["O", "2e", 0.7315, 0.25, 0.9251], ["O", "4f", 0.2776, 0.003, 0.6736]], "relaxed_in": "r²SCAN+rVV10", "starting_structure": "a calculated one from the Alexandria database"}, "ground_state": {"method": "r²SCAN+rVV10", "program": "dft", "energy_above_hull_meV_per_atom": 125, "magnetic_order": "ferromagnetic", "kind_of_order_is_decided_in_this_method": false}, "notes_on_the_results": {"notes": ["The plasma frequency is 5.20 eV along a, 0.88 along b and 0.38 normal to the ab plane, with a root mean square of 3.06.", "The resistivity times λ is 8.47 × 10⁻¹⁶ Ω m² along a, 182 along b and 1100 normal to the ab plane, with a harmonic mean of 24.1. A product of over 999 isn't given as a value, since it is only rough, and the k-mesh's noise can make it far too low.", "The mean plasma frequency is 2.17 eV for the majority spin and 2.15 eV for the minority spin, which add in squares. In these sums the two spins have 0.05 and 0.29 states per eV and atom, with root-mean-square velocities of 6.95 and 2.92 × 10⁵ m/s. With one relaxation time, the current's spin polarisation is 1%, in favour of the majority spin.", "Its free electrons move almost only along one direction. Such a metal often opens a gap by a Peierls distortion, which needs a larger cell or less symmetry than the relaxation allows.", "The remaining notes are on the crystal's structure and ground state.", "Another structure of this formula, one built by analogy in space group Pnma, lies 105 meV per atom below the crystal.", "The magnetic order is undecided, since the lowest states are too close to rank with confidence."]}, "run_times": {"this_property": ["r²SCAN+rVV10 single point with band energies, 6 runs (10 atoms, 672 k-points, spin-polarised): from 22 s (bands at 161 k-points) to 49 s (bands at 556 k-points) on 16 vCPUs (Intel Xeon), summing to 3.4 min.", "BoltzTraP2, band interpolation and Boltzmann transport, 3 runs (10 atoms, 6 bands): from 4 s (161 irreducible k-points) to 7 s (1,112 irreducible k-points) on 4 vCPUs (AMD EPYC), summing to 16 s.", "Together these used 55 vCPU-minutes."]}}